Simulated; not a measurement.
{"formula": "MgCuIn", "space_group": "Pnma", "property": "Bader charges", "method": {"name": "r²SCAN, with Bader's analysis of the density", "program": "our DFT code", "known_error": "In our tests on over 100 crystals, our DFT code's and VASP's mean charges of an element differed by 0.01 e in the median, and by about 0.3 e at most, in perchlorates, where our DFT code's match a calculation with all the electrons."}, "notes": ["A Bader charge is not an oxidation state: in a salt it's usually smaller, and in an alloy it also counts how the atoms share the space.", "Our own script averages the atoms' charges, and gives any maximum of the density on a bond between two like atoms of a non-metal or metalloid to those atoms.", "Electrons between the atoms, as in an electride, count as an atom's unless the density has a maximum there."], "values": {"mean_charges_e": {"Mg": 1.51, "Cu": -0.96, "In": -0.55}, "mean_basin_volumes_Å3": {"Mg": 7.5, "Cu": 20.5, "In": 30.8}}, "structure": {"cell": {"a": 8.538, "b": 4.343, "c": 6.346}, "sites": [["Mg", "4c", 0.1151, 0.25, 0.2165], ["Cu", "4c", 0.393, 0.25, 0.9903], ["In", "4c", 0.1455, 0.25, 0.7405]], "relaxed_in": "r²SCAN", "starting_structure": "a calculated one from the Alexandria database"}, "ground_state": {"method": "r²SCAN", "program": "our DFT code", "energy_above_hull_meV_per_atom": 24, "magnetic_order": "none"}, "run_times": {"this_property": ["Our DFT code, r²SCAN single point with Bader charges (12 atoms, 360 k-points): 94 s on 4 vCPUs (Intel Xeon)."]}}